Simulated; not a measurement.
{"series": "Zn in place of Ni at the grain boundaries of NiSi (MnP type)", "what_changes": "the boundary", "about": "These values are gathered from the members' own records, and the series may have further members that aren't given here. A pair of members is compared in the methods that have both. The methods disagree on it if two put it in opposite orders, each by more than any stated margin, and it's otherwise too close to tell if one is within that margin. Signs are counted likewise. A percentage is null where the mean size is within the margin. Agreement between methods doesn't show that they're right.", "quantities": [{"quantity": "segregation energy, in eV: the guest's lowest form at the boundary less its lowest in the bulk, so negative where it's bound", "methods_and_checks": ["r²SCAN relaxations, from a learned potential's search, with the other methods as single points on those structures, scaled to their own lattices. They're at 0 K, with one guest in a small periodic cell. A guest is kept to its named sort of site, in the bulk too, though it may prefer another. In our tests on 6 cases in conducting compounds, twice the area moved the lowest segregation energy by 0.03 eV on average (3% of the mean size, and at most 0.05 eV), and the change in the work of separation by 0.02 eV on average (2% of the mean size, and at most 0.03 eV). Harder searches on other potentials found a form over 0.05 eV lower, in the bulk or at the boundary, in 1 of 20 random cases, and on the faces in 1 of 20. The wider cells were of NiAl, RuAl and TiN, the searches were in those, ZrN and TaN, and neither had a silicide or an antisite. Too few measurements could be compared to pass or fail our segregation energies in conducting compounds. Against the only one, a loosely measured free energy in NiAl, r²SCAN bound the guest too strongly, by 438% of the measured size."], "members": [{"member": "(011) twin boundary", "r²SCAN": -0.59, "PBEsol": -0.55, "RPBE": -0.53}, {"member": "(110) twin boundary", "r²SCAN": -0.55, "PBEsol": -0.5, "RPBE": -0.5}], "agreement": {"margin": 0.05, "all methods": {"on_each_member's_sign": {"agree": 2, "disagree": 0}, "on_each_pair's_order": {"agree": 0, "disagree": 0, "too_close_to_tell": 1}}, "PBEsol against r²SCAN": {"on_each_member's_sign": {"agree": 2, "disagree": 0}, "on_each_pair's_order": {"agree": 0, "disagree": 0, "too_close_to_tell": 1}, "mean_difference": 0.045, "mean_absolute_difference_as_percent_of_the_mean_size": 7.9, "mean_absolute_difference_in_changes_between_members_as_percent_of_their_mean_size": null}, "RPBE against r²SCAN": {"on_each_member's_sign": {"agree": 2, "disagree": 0}, "on_each_pair's_order": {"agree": 0, "disagree": 0, "too_close_to_tell": 1}, "mean_difference": 0.055, "mean_absolute_difference_as_percent_of_the_mean_size": 9.6, "mean_absolute_difference_in_changes_between_members_as_percent_of_their_mean_size": null}}}, {"quantity": "change in the ideal work of separation, in eV for each guest, when the boundary is parted into two free faces, with the guest in its lowest form on or just under either face", "methods_and_checks": ["r²SCAN relaxations, from a learned potential's search, with the other methods as single points on those structures, scaled to their own lattices. They're at 0 K, with one guest in a small periodic cell. A guest is kept to its named sort of site, in the bulk too, though it may prefer another. In our tests on 6 cases in conducting compounds, twice the area moved the lowest segregation energy by 0.03 eV on average (3% of the mean size, and at most 0.05 eV), and the change in the work of separation by 0.02 eV on average (2% of the mean size, and at most 0.03 eV). Harder searches on other potentials found a form over 0.05 eV lower, in the bulk or at the boundary, in 1 of 20 random cases, and on the faces in 1 of 20. The wider cells were of NiAl, RuAl and TiN, the searches were in those, ZrN and TaN, and neither had a silicide or an antisite. Too few measurements could be compared to pass or fail our changes to cohesion in conducting compounds. r²SCAN had the right sign for 0 of 2 guests that mechanical tests find to strengthen NiAl's boundaries, or for 2 of 2 with the guest left where the cut finds it. No other compound was checked."], "members": [{"member": "(011) twin boundary", "r²SCAN": -0.67, "PBEsol": -0.75, "RPBE": -0.69}, {"member": "(110) twin boundary", "note": "So its faces are metastable, and the value of a guest that disturbs them is unsure by up to about 0.3 eV.", "r²SCAN": -1.6, "PBEsol": -1.71, "RPBE": -1.51}], "agreement": {"margin": 0.05, "all methods": {"on_each_member's_sign": {"agree": 2, "disagree": 0}, "on_each_pair's_order": {"agree": 1, "disagree": 0}}, "PBEsol against r²SCAN": {"on_each_member's_sign": {"agree": 2, "disagree": 0}, "on_each_pair's_order": {"agree": 1, "disagree": 0}, "mean_difference": -0.095, "mean_absolute_difference_as_percent_of_the_mean_size": 8.4, "mean_absolute_difference_in_changes_between_members_as_percent_of_their_mean_size": 3.2}, "RPBE against r²SCAN": {"on_each_member's_sign": {"agree": 2, "disagree": 0}, "on_each_pair's_order": {"agree": 1, "disagree": 0}, "mean_difference": 0.035, "mean_absolute_difference_as_percent_of_the_mean_size": 4.8, "mean_absolute_difference_in_changes_between_members_as_percent_of_their_mean_size": 11.8}}}]}